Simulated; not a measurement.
{"formula": "LaSc2", "space_group": "P-3m1", "property": "electric field gradients and quadrupole couplings", "method": {"name": "r²SCAN", "program": "dft", "known_error": "In our tests on 74 crystals, none a known magnet or with a U, 83 quadrupole couplings lay typically 10% from the measured ones, but small ones can be far off, and in four salts with nearly degenerate d orbitals Fe's Mössbauer splittings were mostly 1.6 to 3 times too large."}, "notes": ["The gradients are for atoms at rest. Vzz is the tensor's principal value of largest size. A coupling is the size of eQVzz/h, for the isotope's tabulated quadrupole moment Q (Stone, IAEA, INDC(NDS)-0833, 2021). A site's number counts its element's sites in the structure's order.", "The gradients are those of the magnetic state, whose order, uneven filling of the orbitals or slight distortion can give a site a gradient or an asymmetry that the structure's symmetry forbids. Where it makes a site's atoms differ, the largest is given. An NQR line leaves out the hyperfine field of that order, which would split it.", "The remaining notes are on the crystal's structure and ground state.", "r²SCAN can give a metal moments that are too large, or that the real one lacks, and can choose the wrong order."], "caution": "Some of these results are doubtful; see the notes after them.", "structure": {"cell": {"a": 3.419, "c": 16.974}, "sites": [["La", "2d", "1/3", "2/3", 0.104], ["Sc", "2d", "1/3", "2/3", 0.4218], ["Sc", "2d", "1/3", "2/3", 0.7296]], "relaxed_in": "r²SCAN", "starting_structure": "a calculated one from the Alexandria database"}, "values": {"sites": {"La": {"Vzz_1e21_V_per_m2": -16.1, "asymmetry": 0.0, "isotope": "139La", "quadrupole_coupling_size_MHz": 80.4, "highest_NQR_line_MHz": 17.2}, "Sc1": {"Vzz_1e21_V_per_m2": 0.33, "asymmetry": 0.0, "Vzz_axis": "along c", "isotope": "45Sc", "quadrupole_coupling_size_MHz": 1.76, "highest_NQR_line_MHz": 0.378}, "Sc2": {"Vzz_1e21_V_per_m2": 1.8, "asymmetry": 0.0, "Vzz_axis": "along c", "isotope": "45Sc", "quadrupole_coupling_size_MHz": 9.58, "highest_NQR_line_MHz": 2.05}}}, "ground_state": {"method": "r²SCAN", "program": "dft", "energy_above_hull_meV_per_atom": 77, "magnetic_order": "ferromagnetic"}, "notes_on_the_results": {"notes": ["At La, a coarser mesh of k-points may change the gradient by up to a quarter, or by 0.04 × 10²¹ V/m² where it is small."]}, "run_times": {"this_property": ["r²SCAN single point with electric field gradients, 2 runs (6 atoms, spin-polarised): 27 s (1,444 k-points) and 55 s (2,304 k-points) on 16 vCPUs (Intel Xeon)."]}}